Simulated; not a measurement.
{"formula": "Sr2Au3InGa4", "space_group": "P-4m2", "property": "relaxed structure and formation energy", "method": {"name": "r²SCAN", "program": "our DFT code", "known_error": "On alloys and other crystals with few anions or none in our tests, it missed measured formation enthalpies by 0.05 eV per atom and volumes by 1.5% on average. Its competing phases and elements may have used any of our builds. Put on one zero, their energies agreed within 0.13 meV per atom in nine of ten, but about one magnetic run in fifty ended in another state."}, "notes": ["A learned potential took the relaxation's first steps, and DFT finished it. No distortion of lower symmetry was looked for, except any that an order of spins or orbitals brings, so the crystal may be unstable against one.", "The values with spin–orbit coupling rest on a further run, with no atom moved. All the others leave it out. In our tests on six compounds, our DFT code and VASP differed by 0.01 eV per atom on average in the coupling's effect on the formation energy.", "The hull is built from a list of measured and predicted phases of these elements, in the same method. Most of those were relaxed by a learned potential and then loosely by DFT, which in a few left the potential's cell as it was.", "In our tests the cohesive energies of 22 transition metals missed by 0.4 eV per atom on average, and a compound carries its elements' errors in proportion.", "The states at the Fermi level are averaged over about 0.1 eV.", "A label such as Au1 counts that element's sites, in the structure's order.", "The formation energy is relative to fcc Sr (ferromagnetic in r²SCAN, unlike the real metal; the moments lower that metal by about 8 meV per Sr atom), fcc Au, tetragonal In and α-Ga.", "Our list of phases has no other structure of this formula, so none was compared."], "structure": {"cell": {"a": 4.452, "c": 11.048}, "sites": [["Sr", "2g", 0, 0.5, 0.2564], ["Au", "1a", 0, 0, 0], ["Au", "2g", 0, 0.5, 0.6246], ["In", "1b", 0.5, 0.5, 0], ["Ga", "1c", 0.5, 0.5, 0.5], ["Ga", "1d", 0, 0, 0.5], ["Ga", "2g", 0, 0.5, 0.8559]], "relaxed_in": "r²SCAN", "before_relaxation": {"source": "a calculated one from the Alexandria database", "space_group": "P-4m2", "cell": {"a": 4.489, "c": 11.253}, "sites": [["Sr", "2g", 0, 0.5, 0.2568], ["Au", "1a", 0, 0, 0], ["Au", "2g", 0, 0.5, 0.6266], ["In", "1b", 0.5, 0.5, 0], ["Ga", "1c", 0.5, 0.5, 0.5], ["Ga", "1d", 0, 0, 0.5], ["Ga", "2g", 0, 0.5, 0.8556]]}}, "values": {"formation_energy_eV_per_atom": -0.608, "energy_above_hull_meV_per_atom": 9, "cohesive_energy_eV_per_atom": 3.37, "band_gap_eV": 0.0, "states_at_fermi_level_per_eV_per_atom": 0.39, "unenhanced_sommerfeld_coefficient_mJ_per_K2_per_mol_of_atoms": 0.92, "density_g_per_cm3": 8.8, "volume_Å3_per_atom": 21.9, "magnetic_order": "none", "formation_energy_with_spin_orbit_eV_per_atom": -0.625, "band_gap_with_spin_orbit_eV": 0.0, "states_at_fermi_level_with_spin_orbit_per_eV_per_atom": 0.39, "dimensions_of_bonding": 3, "is_polar": false, "nearest_neighbours_Å": {"Au–Ga": 2.55, "In–Ga": 2.74, "Sr–Ga": 3.38}, "neighbours": {"Sr": "8 Ga (4 at 3.38 and 4 at 3.49 Å), 6 Au (4 at 3.41 and 2 at 3.60 Å) and 2 In at 3.60 Å", "Au1": "4 Ga at 2.74 Å, 4 In at 3.15 Å and 4 Sr at 3.60 Å [distorted cuboctahedron]", "Au2": "5 Ga (1 at 2.55 and 4 at 2.62 Å) and 4 Sr at 3.41 Å", "In": "4 Ga at 2.74 Å, 4 Au at 3.15 Å and 4 Sr at 3.60 Å [distorted cuboctahedron]", "Ga1 and Ga2": "4 Au at 2.62 Å, 4 Ga at 3.15 Å and 4 Sr at 3.49 Å [distorted cuboctahedron]", "Ga3": "3 Au (1 at 2.55 and 2 at 2.74 Å), 2 In at 2.74 Å and 4 Sr at 3.38 Å"}, "lowest_mixture_of_other_formulas": [{"formula": "SrAuGa3", "space_group": "Cmcm", "share_of_atoms": 0.5, "formation_energy_eV_per_atom": -0.593, "structure_is_by_analogy": true}, {"formula": "SrAu2Ga2", "space_group": "P4/nmm", "share_of_atoms": 0.25, "formation_energy_eV_per_atom": -0.64, "structure_is_from": "the Materials Project"}, {"formula": "SrAu2In2", "space_group": "Pnma", "share_of_atoms": 0.25, "formation_energy_eV_per_atom": -0.641, "structure_is_from": "the Materials Project"}], "energy_above_that_mixture_meV_per_atom": 9}, "notes_on_the_results": {"notes": ["No lower state came from starting with parallel or opposed spins."]}, "run_times": {"relaxation_and_ground_state": ["The learned potential PET-MAD, first guess at the structure, which DFT may not use (10 atoms): 15 s on 4 vCPUs (AMD EPYC).", "Our DFT code, r²SCAN single point, 11 runs: from 10 s (10 atoms, 144 k-points, light settings) to 71 s (20 atoms, 72 k-points, spin-polarised, light settings) on 4 vCPUs (AMD EPYC), summing to 5.5 min.", "Our DFT code, r²SCAN single point (20 atoms, 72 k-points, spin-polarised, light settings): 22 s on 16 vCPUs (AMD EPYC).", "Our DFT code, r²SCAN relaxation, 2 runs (10 atoms): 13 s (196 k-points, 5 steps) and 13 s (384 k-points, 3 steps) on 16 vCPUs (AMD EPYC).", "Our DFT code, r²SCAN single point with band energies (10 atoms, 196 k-points, bands at 121 k-points): 12 s on 16 vCPUs (AMD EPYC).", "Our DFT code, r²SCAN single point with density of states (10 atoms, 147 k-points, 1,176-point k-mesh for the density of states): 13 s on 16 vCPUs (AMD EPYC).", "Our DFT code, r²SCAN+SOC single point with density of states (10 atoms, 147 k-points, 1,176-point k-mesh for the density of states): 36 s on 16 vCPUs (AMD EPYC).", "Together these used 52 vCPU-minutes."]}}